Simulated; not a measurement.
{"formula": "In5S5Br", "space_group": "Pmn2_1", "property": "elastic stiffness", "method": {"name": "r²SCAN, from the stresses under strains of about 1% with the atoms relaxed, at 0 K", "program": "dft", "known_error": "In our tests of r²SCAN on semiconductors and insulators without moments, the bulk modulus was typically 6% from the measured one (167 crystals), and the shear modulus 4%, mostly too high (57)."}, "notes": ["The constants are the independent ones, in Voigt's notation, with x along a and y in the plane of a and b.", "The first three moduli are a polycrystal's, as Hill's means of Reuss's and Voigt's bounds, and they give the sound speeds and the Debye temperature. The hydrostatic bulk modulus is a single crystal's, in the limit of zero pressure. The minimum conductivity is Cahill's estimate of what vibrations alone would carry in the same solid fully disordered, at high temperature, and isn't the crystal's.", "An elastically stable crystal can still have unstable vibrations.", "The remaining notes are on the crystal's structure and ground state.", "The gap in r²SCAN is typically 20 to 30% too narrow, by our tests."], "structure": {"cell": {"a": 3.954, "b": 9.14, "c": 15.134}, "sites": [["In", "2a", 0, 0.0232, 0], ["In", "2a", 0, 0.3165, 0.0474], ["In", "2a", 0, 0.3822, 0.646], ["In", "2a", 0, 0.6324, 0.8492], ["In", "2a", 0, 0.8969, 0.271], ["S", "2a", 0, 0.0638, 0.4078], ["S", "2a", 0, 0.27, 0.807], ["S", "2a", 0, 0.4434, 0.1973], ["S", "2a", 0, 0.5267, 0.4968], ["S", "2a", 0, 0.8037, 0.1067], ["Br", "2a", 0, 0.8998, 0.7054]], "relaxed_in": "r²SCAN", "starting_structure": "a measured one from the Crystallography Open Database"}, "values": {"bulk_modulus_GPa": 36.8, "shear_modulus_GPa": 19.0, "young_modulus_GPa": 48.7, "poisson_ratio": 0.28, "elastically_stable": true, "elastic_constants_GPa": {"C11": 81.7, "C12": 23.0, "C13": 27.3, "C22": 67.8, "C23": 27.1, "C33": 40.4, "C44": 17.2, "C55": 26.8, "C66": 19.4}, "density_g_per_cm3": 4.94, "hydrostatic_bulk_modulus_GPa": 35.3, "bulk_modulus_bounds_GPa": [35.3, 38.3], "shear_modulus_bounds_GPa": [17.9, 20.2], "universal_anisotropy_index": 0.73, "bulk_over_shear_modulus": 1.94, "young_moduli_along_x_y_z_GPa": [62.8, 49.3, 25.1], "linear_compressibilities_along_x_y_z_per_TPa": [4.67, 6.19, 17.4], "longitudinal_sound_speed_km_per_s": 3.55, "transverse_sound_speed_km_per_s": 1.96, "mean_sound_speed_km_per_s": 2.19, "debye_temperature_K": 223, "minimum_lattice_thermal_conductivity_W_per_m_K": 0.49}, "ground_state": {"method": "r²SCAN", "program": "dft", "energy_above_hull_meV_per_atom": 6, "magnetic_order": "none"}, "run_times": {"this_property": ["r²SCAN relaxation in a fixed cell for the elastic constants, 7 runs (22 atoms, 36 k-points): from 12 s (1 step) to 53 s (8 steps) on 16 vCPUs (AMD EPYC), summing to 4.7 min."]}}